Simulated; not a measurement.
{"formula": "LaPdZn3", "space_group": "Cmcm", "property": "orbital make-up of the electronic states", "method": {"name": "r²SCAN, with Löwdin's projections of the states", "program": "our DFT code", "known_error": "In our tests on 61 crystals, our DFT code and VASP agreed within 0.05 eV on a centre and 1 point on a share nine times in ten, but another choice of orbitals often changes a share by 10 to 60% of itself, and typically moves a centre by 0.1 eV, or by 0.3 for an early metal's d and 0.7 for a metal's p."}, "notes": ["Our DFT code projects the states on free atoms' orbitals, made orthogonal by Löwdin's method, and our own script averages over energy, so counts and shares are approximate.", "A shell's centre is the mean energy of the middle 80% of its filled states, over all its element's atoms, and its marks are the means around their 10% and 90% points. Its count includes its share of the bonds, so a formally empty shell has one too.", "In our tests against measurement (in arXiv:1505.05245 and arXiv:2007.11150), r²SCAN put the d states of Zn and Cd 1.6 to 3.2 eV too high.", "Energies are from the Fermi level, and states are counted down to −12 eV, or −17 for La 5d and Zn 3d. A shell may have gaps between its marks, so its centre is a mean and needn't be a level. Weight in a distant band can pull a mark far out, and the centre too.", "Densities of states are of both spins, and are converged to about 5%, except beside narrow peaks and in dips. Those at the Fermi level are averaged over about 0.1 eV, so beside a steep edge they take in its tail.", "The d shell of La is wide enough to take in part of the neighbours' states, so its weight in the filled states and at the Fermi level can be too high.", "The f shell of La is empty in the free atom, so its count is mixed in from other states, and its weight in the filled states and at the Fermi level depends much on the projection."], "caution": "Some of these results are doubtful; see the notes after them.", "values": {"filled_shells": {"La 5d": {"electrons_per_atom": 2.6, "centre_eV": -2.17, "lower_mark_eV": -5.9, "upper_mark_eV": -0.3}, "La 4f": {"electrons_per_atom": 0.2, "centre_eV": -1.7, "lower_mark_eV": -4.7, "upper_mark_eV": -0.2}, "Pd 4d": {"electrons_per_atom": 9.4, "centre_eV": -3.32, "lower_mark_eV": -4.6, "upper_mark_eV": -2.3}, "Zn 3d": {"electrons_per_atom": 10.0, "centre_eV": -7.43, "lower_mark_eV": -7.8, "upper_mark_eV": -7.0}}, "states_at_the_fermi_level_per_eV_per_atom": 0.25, "mean_states_per_eV_per_atom_in_ranges_from_the_fermi_level": {"−1.5 to 0 eV": 0.44, "−0.3 to 0 eV": 0.36, "0 to 0.3 eV": 0.34, "0 to 1.5 eV": 0.51}, "shares_at_the_fermi_level_percent": {"La 5d": 38, "Pd 4d": 6, "La 4f": 5, "Zn 3d": 1, "the rest": 49}, "states_at_the_fermi_level_per_eV_per_atom_of_its_element": {"La 5d": 0.49, "La 4f": 0.067, "Pd 4d": 0.077, "Zn 3d": 0.005}}, "structure": {"cell": {"a": 5.707, "b": 10.048, "c": 6.784}, "sites": [["La", "4c", 0, 0.2385, 0.25], ["Pd", "4c", 0, 0.6384, 0.25], ["Zn", "4c", 0, 0.8882, 0.25], ["Zn", "8e", 0.2697, 0, 0]], "relaxed_in": "r²SCAN", "starting_structure": "a calculated one from the Alexandria database"}, "ground_state": {"method": "r²SCAN", "program": "our DFT code", "energy_above_hull_meV_per_atom": 26, "magnetic_order": "none"}, "notes_on_the_results": {"notes": ["Within 1.5 eV of the Fermi level the density of states, per eV and atom and averaged over about 0.1 eV, is highest (0.69) at −0.45 eV. It stays above half of that from −1.23 to −0.12 eV. Within 1.5 eV of the Fermi level it is lowest (0.25) at the Fermi level.", "The rest of the states lies in shells that aren't named, such as most elements' outer s, or in no orbital, as between the atoms. At the Fermi level it is so large that the named shells are a poor description. Most metals' empty p shells aren't projected on, so their neighbours' counts and shares take in part of that weight.", "The remaining notes are on the crystal's structure and ground state.", "The crystal's relaxation moved far from the starting structure."]}, "run_times": {"this_property": ["Our DFT code, r²SCAN single point with density of states (10 atoms, 294 k-points, 1,690-point k-mesh for the density of states): 35 s on 16 vCPUs (AMD EPYC)."]}}